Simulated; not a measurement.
{"formula": "Rb2Pd(IO3)6", "space_group": "R-3", "property": "electric field gradients and quadrupole couplings", "method": {"name": "r²SCAN", "program": "dft", "known_error": "In our tests on 74 crystals, 83 quadrupole couplings of various elements lay typically 10% from the measured ones, and within 25% four times in five, though small ones can be far off."}, "notes": ["The gradients are for atoms at rest. Vzz is the tensor's principal value of largest size. A coupling is the size of eQVzz/h, for the isotope's tabulated quadrupole moment Q (Stone, IAEA, INDC(NDS)-0833, 2021). A site's number counts its element's sites in the structure's order.", "Spin–orbit coupling is left out, which can move the gradients at and beside I. In our tests it moved some heavy elements' by next to nothing, and Bi's in Bi₂Se₃ by over half.", "The remaining notes are on the crystal's structure and ground state.", "In our tests on compounds of Rh, Ir, Pd, Pt or Au with oxygen or a halogen, the gap in r²SCAN was typically 30 to 50% narrower than HSE06's, which may itself be too wide."], "caution": "Some of these results are doubtful; see the notes after them.", "structure": {"cell": {"a": 11.429, "c": 11.481}, "sites": [["Rb", "6c", 0, 0, 0.3318], ["Pd", "3a", 0, 0, 0], ["I", "18f", 0.0233, 0.4137, 0.7735], ["O", "18f", 0.0474, 0.5711, 0.3624], ["O", "18f", 0.0618, 0.535, 0.124], ["O", "18f", 0.0747, 0.915, 0.1059]], "relaxed_in": "r²SCAN", "starting_structure": "a guess, made by putting other elements into another crystal's structure, and relaxing or resizing it with learned potentials"}, "values": {"sites": {"Rb": {"Vzz_1e21_V_per_m2": 3.61, "asymmetry": 0.0, "isotope": "87Rb", "quadrupole_coupling_size_MHz": 11.7, "highest_NQR_line_MHz": 5.83}, "Pd": {"Vzz_1e21_V_per_m2": null}, "I": {"Vzz_1e21_V_per_m2": -54.9, "asymmetry": 0.32, "Vzz_axis": "at 55° to its shortest bond (to O)", "isotope": "127I", "quadrupole_coupling_size_MHz": 913, "highest_NQR_line_MHz": 269}, "O1": {"Vzz_1e21_V_per_m2": 13.9, "asymmetry": 0.04, "isotope": "17O", "quadrupole_coupling_size_MHz": 8.61, "highest_NQR_line_MHz": 2.58}, "O2": {"Vzz_1e21_V_per_m2": 15.4, "asymmetry": 0.19, "isotope": "17O", "quadrupole_coupling_size_MHz": 9.51, "highest_NQR_line_MHz": 2.83}, "O3": {"Vzz_1e21_V_per_m2": 14.3, "asymmetry": 0.85, "isotope": "17O", "quadrupole_coupling_size_MHz": 8.86, "highest_NQR_line_MHz": 2.4}}}, "ground_state": {"method": "r²SCAN", "program": "dft", "energy_above_hull_meV_per_atom": 0, "magnetic_order": "none"}, "notes_on_the_results": {"notes": ["In 10²¹ V/m², Vzz comes out as −1.44 (asymmetry 0.00) at Pd. That isn't given as a value, since it's what is left of large parts that cancel, on which our codes have disagreed.", "By Löwdin's projections, I's p orbital along the axis of Vzz holds 1.14 electrons, and the two across it 0.85 each on average. These counts move charge from anions to cations, so they compare only between sites with like neighbours, and to about 0.03 electron. In our tests such counts followed large changes of a gradient, but not always those of about 10%.", "Where the asymmetry is near 1, Vzz's sign and axis say little."]}, "run_times": {"this_property": ["r²SCAN single point with electric field gradients (27 atoms, 100 k-points): 10 s on 16 vCPUs (Intel Xeon).", "r²SCAN single point (27 atoms, 100 k-points): 23 s on 16 vCPUs (Intel Xeon).", "Together these used 8.8 vCPU-minutes."]}}